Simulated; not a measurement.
{"material": "amorphous Zr₀.₈Si₀.₂O₂ on GaN", "family": "amorphous insulators on GaN and silicon carbide", "design": {"channel": "GaN", "host": "Zr", "guest": "Si", "share": 0.2, "nitrogen": 0}, "what": "one cell of amorphous Zr₀.₈Si₀.₂O₂", "formula": "Zr28O70Si7", "method": "Quenched from the melt with the learned potential PET-MAD, which also gave the vibrations, and relaxed with its cell in r²SCAN (our DFT code). The gap with vibrations is from one snapshot, so its difference from the gap at rest is noisy. A gap is at Γ. It passes over one filled level for every 20 anions, and up to as many empty ones that are spread over fewer than ten atoms. The optical permittivity is from r²SCAN in VASP.", "check_against_measurements": {"summary": "Barriers for holes were compared with 18 photoemission values from three groups, mostly of simple oxides on GaN. A change of insulator within one group's values was 0.63 eV off, against 1.03 eV for predicting no change, but among the metal oxides alone it was hardly better than predicting no change. Barriers for electrons failed the same check (1.6 eV off, no better than no change), and oxynitrides, the interface's own dipole and the other properties are unchecked.", "properties": {"barrier for holes": {"bar": "missed, with an error in a change of 0.63 eV, where 0.5 was allowed and predicting no change gives 1.03", "least_change_taken_as_resolved": "0.65 eV"}}, "failed": {"barrier for electrons": "an error in a change of 1.63 eV, against a bar of 0.50 and 1.60 for predicting no change"}}, "known_limit": "Against 12 measured cases on GaN and SiC, ten of this method's conduction edges were within about 0.8 eV, as often high as low. MgO's was about 3 eV too low, and that of an oxide of Al and Ti 1.5 eV too high. So a change in the barrier for electrons between insulators was no better than predicting none.", "caveats": ["By our own rule, a cell is partly crystallised if its cations' strongest Bragg peak is over half a perfect crystal's. Glassy ones have 0.15 to 0.4 of it, and some lie between.", "The hybrid's gaps of these glasses can miss those of real films by about 2 eV either way. Silica's is 9.9 eV against a measured 8.9 (Afanas'ev and Stesmans, 2000), and MgO's barriers on GaN are 2.3 eV for holes and 0.1 for electrons, against a measured 1.2 and 2.8 (Supardan and colleagues, 2019)."], "quench_ps": 13.8, "partly_crystallised": false, "density_g_cm3": 4.387, "optical_permittivity_zz": 3.801, "gap_ev": {"r2scan": 4.464, "hse06": 5.559, "dielectric_dependent_pbe0": 6.457, "dielectric_dependent_pbe0_with_vibrations": 6.169}, "cations": {"Si": {"anions_around": 4.0, "median_bond_angstrom": 1.629}, "Zr": {"anions_around": 6.071, "median_bond_angstrom": 2.105}}, "largest_force_left_ev_angstrom": 0.044, "structure_from_learned_potential": {"lattice_angstrom": [[11.414, 0.0, 0.0], [0.0, 11.414, 0.0], [0.0, 0.0, 11.414]], "sites_fractional": [["Si", 0.0727, 0.0759, 0.1355], ["O", 0.2447, 0.6171, 0.4743], ["O", 0.6917, 0.9755, 0.6245], ["Zr", 0.4375, 0.1913, 0.976], ["O", 0.6159, 0.6336, 0.7996], ["O", 0.5324, 0.2429, 0.6083], ["O", 0.2329, 0.9576, 0.8424], ["O", 0.0764, 0.3523, 0.8279], ["O", 0.1561, 0.0742, 0.2536], ["O", 0.023, 0.8791, 0.8427], ["O", 0.1677, 0.7691, 0.9907], ["O", 0.2837, 0.1764, 0.4248], ["O", 0.9668, 0.8728, 0.5135], ["O", 0.3812, 0.2473, 0.1438], ["Zr", 0.573, 0.0798, 0.3065], ["Si", 0.5117, 0.7329, 0.7812], ["Zr", 0.7843, 0.5745, 0.7338], ["O", 0.7785, 0.8618, 0.39], ["Si", 0.624, 0.6383, 0.2836], ["Zr", 0.7997, 0.1561, 0.1878], ["O", 0.1835, 0.5398, 0.6755], ["Zr", 0.0888, 0.7297, 0.1724], ["Zr", 0.9741, 0.4246, 0.2797], ["O", 0.7642, 0.6705, 0.2628], ["O", 0.7799, 0.9309, 0.8484], ["O", 0.6011, 0.6476, 0.4236], ["O", 0.7856, 0.6684, 0.5903], ["Zr", 0.5146, 0.3505, 0.2276], ["O", 0.2582, 0.6498, 0.1648], ["O", 0.1931, 0.4066, 0.173], ["O", 0.1248, 0.0859, 0.6665], ["O", 0.8968, 0.0219, 0.6695], ["Zr", 0.3548, 0.9837, 0.4521], ["Zr", 0.1025, 0.3781, 0.0169], ["O", 0.4239, 0.9764, 0.2766], ["Zr", 0.0663, 0.9174, 0.6546], ["O", 0.0779, 0.586, 0.2752], ["O", 0.4498, 0.1174, 0.8115], ["O", 0.216, 0.4982, 0.9387], ["Zr", 0.2345, 0.2497, 0.2552], ["Si", 0.1493, 0.6416, 0.5809], ["O", 0.9456, 0.0312, 0.188], ["Si", 0.9704, 0.3425, 0.7288], ["Zr", 0.5594, 0.8799, 0.0341], ["Zr", 0.0632, 0.9382, 0.3614], ["Zr", 0.5383, 0.0823, 0.6555], ["O", 0.9112, 0.4656, 0.7011], ["Zr", 0.4072, 0.3122, 0.5102], ["O", 0.269, 0.2748, 0.642], ["O", 0.6883, 0.1238, 0.7779], ["Zr", 0.7344, 0.2631, 0.8825], ["Zr", 0.3193, 0.6395, 0.9925], ["Zr", 0.7992, 0.8351, 0.2076], ["Zr", 0.1116, 0.1897, 0.5118], ["O", 0.5983, 0.504, 0.2392], ["O", 0.106, 0.322, 0.3696], ["O", 0.5261, 0.0371, 0.4741], ["O", 0.5163, 0.249, 0.3706], ["O", 0.1907, 0.8434, 0.2608], ["O", 0.4847, 0.7486, 0.645], ["O", 0.5052, 0.0433, 0.0332], ["O", 0.0225, 0.6339, 0.5225], ["O", 0.5637, 0.755, 0.2178], ["O", 0.8744, 0.5115, 0.3838], ["O", 0.7045, 0.4324, 0.8323], ["O", 0.2743, 0.2341, 0.8989], ["O", 0.5408, 0.8469, 0.8599], ["O", 0.724, 0.8013, 0.0396], ["Zr", 0.2502, 0.5341, 0.3079], ["O", 0.0954, 0.2119, 0.0994], ["O", 0.626, 0.2164, 0.1881], ["O", 0.9437, 0.7972, 0.0864], ["O", 0.4046, 0.7981, 0.0634], ["O", 0.4318, 0.4783, 0.5409], ["O", 0.8103, 0.2027, 0.0216], ["O", 0.0215, 0.2969, 0.6057], ["O", 0.3514, 0.3841, 0.3308], ["O", 0.3665, 0.0302, 0.6269], ["O", 0.4166, 0.4159, 0.7892], ["O", 0.8756, 0.2847, 0.2601], ["O", 0.3817, 0.814, 0.4315], ["O", 0.4505, 0.5274, 0.0338], ["O", 0.6862, 0.9797, 0.1847], ["Zr", 0.3796, 0.7874, 0.246], ["Zr", 0.8202, 0.9959, 0.4896], ["O", 0.8784, 0.2557, 0.7882], ["O", 0.4045, 0.6578, 0.8412], ["O", 0.9822, 0.0871, 0.4384], ["O", 0.1117, 0.988, 0.0335], ["Zr", 0.8675, 0.8053, 0.9285], ["O", 0.9746, 0.4505, 0.0937], ["Zr", 0.8745, 0.6774, 0.4426], ["Zr", 0.245, 0.4114, 0.7683], ["Zr", 0.2751, 0.1132, 0.7628], ["Si", 0.1395, 0.895, 0.9278], ["O", 0.1602, 0.7697, 0.6436], ["O", 0.4021, 0.6233, 0.3177], ["O", 0.1773, 0.962, 0.4895], ["O", 0.5641, 0.3105, 0.961], ["Si", 0.7736, 0.014, 0.7384], ["O", 0.969, 0.7948, 0.2998], ["O", 0.8726, 0.6578, 0.8525], ["Zr", 0.534, 0.4853, 0.8853], ["Zr", 0.4444, 0.6507, 0.5014], ["O", 0.7416, 0.1006, 0.3715]]}, "structure_after_r2scan": {"lattice_angstrom": [[11.721, 0.033, 0.116], [0.033, 10.919, 0.265], [0.116, 0.265, 11.457]], "sites_fractional": [["Si", 0.0548, 0.0854, 0.1138], ["O", 0.2503, 0.6232, 0.4964], ["O", 0.6978, 0.9742, 0.6028], ["Zr", 0.4307, 0.1841, 0.9691], ["O", 0.6124, 0.6331, 0.804], ["O", 0.5395, 0.2325, 0.6178], ["O", 0.2322, 0.9384, 0.8514], ["O", 0.0588, 0.364, 0.8388], ["O", 0.1423, 0.0956, 0.2261], ["O", 0.0188, 0.8661, 0.8472], ["O", 0.164, 0.7493, 0.9967], ["O", 0.2922, 0.1797, 0.4261], ["O", 0.976, 0.8778, 0.5041], ["O", 0.383, 0.2458, 0.1343], ["Zr", 0.5768, 0.093, 0.3055], ["Si", 0.5071, 0.7328, 0.788], ["Zr", 0.7786, 0.5769, 0.7371], ["O", 0.798, 0.8841, 0.3837], ["Si", 0.6281, 0.6606, 0.284], ["Zr", 0.7971, 0.1821, 0.1815], ["O", 0.1819, 0.5318, 0.6927], ["Zr", 0.079, 0.7064, 0.1694], ["Zr", 0.9909, 0.4338, 0.3001], ["O", 0.7635, 0.6926, 0.2647], ["O", 0.7829, 0.8512, 0.7931], ["O", 0.5971, 0.6656, 0.4225], ["O", 0.7902, 0.68, 0.5905], ["Zr", 0.5101, 0.379, 0.2061], ["O", 0.2524, 0.6278, 0.1748], ["O", 0.1562, 0.3694, 0.1734], ["O", 0.1294, 0.0752, 0.6712], ["O", 0.8951, 0.0174, 0.6647], ["Zr", 0.3573, 0.9902, 0.4539], ["Zr", 0.071, 0.3975, 0.0238], ["O", 0.4205, 0.9936, 0.2793], ["Zr", 0.0579, 0.9136, 0.6548], ["O", 0.0891, 0.5896, 0.3148], ["O", 0.451, 0.1023, 0.8121], ["O", 0.2156, 0.4787, 0.9514], ["Zr", 0.254, 0.2468, 0.2524], ["Si", 0.1511, 0.6409, 0.598], ["O", 0.9364, 0.0358, 0.1846], ["Si", 0.9674, 0.3444, 0.7334], ["Zr", 0.5577, 0.8705, 0.0358], ["Zr", 0.0726, 0.9441, 0.3508], ["Zr", 0.5418, 0.0592, 0.6586], ["O", 0.9028, 0.4685, 0.6951], ["Zr", 0.4214, 0.3001, 0.5115], ["O", 0.276, 0.2638, 0.6435], ["O", 0.6907, 0.077, 0.7886], ["Zr", 0.7253, 0.2423, 0.8625], ["Zr", 0.3167, 0.6219, 0.0089], ["Zr", 0.8153, 0.8609, 0.2031], ["Zr", 0.1242, 0.1968, 0.5181], ["O", 0.6011, 0.5245, 0.2383], ["O", 0.1329, 0.3485, 0.3924], ["O", 0.5264, 0.0422, 0.4732], ["O", 0.5132, 0.2597, 0.3622], ["O", 0.1936, 0.8421, 0.2577], ["O", 0.4789, 0.7514, 0.6524], ["O", 0.5029, 0.037, 0.0426], ["O", 0.0277, 0.6378, 0.5412], ["O", 0.5596, 0.7745, 0.2123], ["O", 0.8812, 0.5171, 0.3944], ["O", 0.6876, 0.4193, 0.8038], ["O", 0.2696, 0.2156, 0.8906], ["O", 0.5364, 0.8519, 0.8595], ["O", 0.7304, 0.8271, 0.0376], ["Zr", 0.25, 0.5346, 0.3427], ["O", 0.0424, 0.2125, 0.0425], ["O", 0.6299, 0.2454, 0.1852], ["O", 0.9447, 0.7963, 0.0834], ["O", 0.401, 0.7835, 0.0655], ["O", 0.4321, 0.4734, 0.5289], ["O", 0.7933, 0.2046, 0.0105], ["O", 0.0381, 0.3008, 0.6206], ["O", 0.3541, 0.3926, 0.3055], ["O", 0.3741, 0.012, 0.6298], ["O", 0.4066, 0.4078, 0.7972], ["O", 0.9011, 0.3144, 0.2158], ["O", 0.3788, 0.8168, 0.4318], ["O", 0.4529, 0.4959, 0.0464], ["O", 0.6975, 0.0052, 0.1924], ["Zr", 0.3678, 0.7969, 0.2454], ["Zr", 0.8334, 0.0211, 0.4783], ["O", 0.8729, 0.2466, 0.779], ["O", 0.4091, 0.6488, 0.8579], ["O", 0.9937, 0.1091, 0.4345], ["O", 0.1019, 0.9776, 0.0336], ["Zr", 0.8663, 0.7802, 0.9308], ["O", 0.0057, 0.5364, 0.117], ["Zr", 0.8891, 0.6894, 0.4507], ["Zr", 0.2379, 0.3887, 0.7816], ["Zr", 0.2809, 0.0916, 0.7616], ["Si", 0.1306, 0.8815, 0.9322], ["O", 0.1631, 0.7725, 0.6571], ["O", 0.397, 0.6313, 0.3248], ["O", 0.1797, 0.9751, 0.4778], ["O", 0.5641, 0.2944, 0.9494], ["Si", 0.7729, 0.9784, 0.7219], ["O", 0.9773, 0.7969, 0.2946], ["O", 0.8589, 0.6159, 0.8829], ["Zr", 0.529, 0.4737, 0.881], ["Zr", 0.4476, 0.658, 0.5043], ["O", 0.7453, 0.1328, 0.3697]]}, "run_times": ["r²SCAN and HSE06 on the channel's crystal in our DFT code (4 atoms): 11 s on 16 vCPUs (Intel Xeon).", "melt, quench and vibrations of the glass with PET-MAD, 6 runs (105 atoms): 1,976 to 2,163 s each on 4 vCPUs (AMD EPYC).", "r²SCAN relaxation of the glass in our DFT code, 6 runs (105 atoms): 172 to 545 s each on 16 vCPUs (AMD EPYC, Intel Xeon).", "levels of the glass in our DFT code, once with HSE06 and twice with dielectric-dependent PBE0, 6 runs (105 atoms): 219 to 463 s each on 16 vCPUs (AMD EPYC, Intel Xeon).", "melt and quench of the insulator on the channel with PET-MAD, 10 runs (282 atoms): 1,074 to 4,193 s each on 16 vCPUs (AMD EPYC, Intel Xeon).", "r²SCAN relaxation of the stack in our DFT code, 10 runs (372 atoms): 355 to 721 s each on 16 vCPUs (AMD EPYC, Intel Xeon)."]}